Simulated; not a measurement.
{"formula": "Ba2ZnSi2O7", "space_group": "C2/c", "property": "relaxed structure and ground state", "method": {"name": "revPBE", "program": "dft", "in_general": "The crystal is relaxed with density functional theory in a plane-wave PAW code, using revPBE, a GGA functional, with spin. DFT starts from a learned potential's guess (PET-MAD or PET-OMat) where that lies near the starting structure, and from the starting structure too where the guess goes far. A few collinear magnetic orders are tried wherever a moment survives, and the relaxation keeps the starting symmetry unless such an order lowers it. All this is at 0 K, for perfectly ordered crystals, without zero-point energy, spin–orbit coupling, a Hubbard U or long-range dispersion forces."}, "structure": {"cell": {"a": 8.597, "b": 10.938, "c": 8.614, "beta": 110.79}, "sites": [["Ba", "8f", 0.2275, 0.0397, 0.4754], ["Zn", "4e", 0, 0.7423, 0.25], ["Si", "8f", 0.1126, 0.2803, 0.1368], ["O", "4e", 0, 0.3333, 0.25], ["O", "8f", 0.0269, 0.3508, 0.9565], ["O", "8f", 0.1076, 0.1318, 0.1325], ["O", "8f", 0.202, 0.1577, 0.7683]], "relaxed_in": "revPBE", "starting_structure": "a measured one from the Crystallography Open Database", "before_relaxation": {"space_group": "C2/c", "cell": {"a": 8.434, "b": 10.722, "c": 8.436, "beta": 111.3}, "sites": [["Ba", "8f", 0.226, 0.0427, 0.4738], ["Zn", "4e", 0, 0.7414, 0.25], ["Si", "8f", 0.114, 0.2821, 0.137], ["O", "4e", 0, 0.3332, 0.25], ["O", "8f", 0.0284, 0.3528, 0.9561], ["O", "8f", 0.1099, 0.1327, 0.1321], ["O", "8f", 0.1998, 0.1569, 0.7656]]}}, "values": {"volume_Å3_per_atom": 15.78, "density_g_per_cm3": 4.46, "formation_energy_eV_per_atom": -2.604, "band_gap_eV": 4.07, "least_direct_gap_eV": 4.21, "magnetic_order": "none"}, "measured": ["Measured at an unlisted temperature: a = 8.434 Å, b = 10.722 Å, c = 8.436 Å and β = 111.30° (Kaiser and Jeitschko, Zeitschrift für Kristallographie - New Crystal Structures 217, 25, 2002; COD 8100589). The relaxed volume is 6.5% larger. In the measured cell, the relaxed fractional coordinates put every atom within 0.04 Å of its measured place."], "notes_on_the_results": {"notes": ["Relaxed Ba₂ZnSi₂O₇: space group C2/c, 24 atoms in the primitive cell, 15.78 Å³ per atom, 4.46 g/cm³", "Neighbours: Ba has 8 O at 2.72 to 3.01 Å. Zn has 4 O (2 at 1.99 and 2 at 2.01 Å) [ZnO₄ tetrahedron, angles 100 to 118°]. Si has 4 O at 1.63 to 1.70 Å [SiO₄ tetrahedron, angles 103 to 116°]. O1 has 2 Si at 1.70 Å (140° apart) and 2 Ba at 3.01 Å. O2 and O4 have 1 Si at 1.65 to 1.66 Å, 1 Zn at 1.99 to 2.01 Å (Si–O–Zn 118°) and 2 Ba at 2.76 to 2.91 Å. O3 has 1 Si at 1.63 Å and 3 Ba (1 at 2.72, 1 at 2.88 and 1 at 2.94 Å). The shortest Zn–Si distance is 3.13 Å, Si–Si 3.20 Å, Ba–Si 3.44 Å and Ba–Zn 3.93 Å.", "Formation energy: −2.604 eV per atom, from bcc Ba (space group Im-3m), hcp Zn (space group P6_3/mmc), Si (space group Fd-3m) and O₂ molecules.", "Magnetism: no moments survive from a start with parallel spins.", "Band gap (revPBE): 4.07 eV, indirect, from the zone-boundary point k = (0, 1, 0) to Γ. The least direct gap is 4.21 eV, at Γ. Here k is in the reciprocal axes of the conventional cell."]}, "run_times": {"this_calculation": ["The learned potential PET-MAD, first guess at the structure, which DFT may not use (24 atoms): 10 s on 4 vCPUs (Intel Xeon).", "revPBE single point (24 atoms, 30 k-points, spin-polarised): 14 s on 4 vCPUs (AMD EPYC).", "revPBE single point (24 atoms, 120 k-points): 13 s on 16 vCPUs (Intel Xeon).", "revPBE relaxation (24 atoms, 30 k-points, 7 steps): 13 s on 16 vCPUs (AMD EPYC).", "revPBE single point with band energies (24 atoms, 30 k-points, bands at 72 k-points): 20 s on 16 vCPUs (Intel Xeon).", "revPBE single point with band energies (24 atoms, 30 k-points, bands at 10 k-points): 10 s on 4 vCPUs (AMD EPYC).", "Together these used 15 vCPU-minutes."]}}